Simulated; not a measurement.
{"formula": "NiCu3", "space_group": "Cmmm", "property": "orbital make-up of the electronic states", "method": {"name": "r²SCAN, with Löwdin's projections of the states", "program": "our DFT code", "known_error": "In our tests on 61 crystals, our DFT code and VASP agreed within 0.05 eV on a centre and 1 point on a share nine times in ten, but another choice of orbitals often changes a share by 10 to 60% of itself, and typically moves a centre by 0.1 eV, or by 0.3 for an early metal's d and 0.7 for a metal's p."}, "notes": ["Our DFT code projects the states on free atoms' orbitals, made orthogonal by Löwdin's method, and our own script averages over energy, so counts and shares are approximate.", "A shell's centre is the mean energy of the middle 80% of its filled states, over all its element's atoms, and its marks are the means around their 10% and 90% points. Its count includes its share of the bonds, so a formally empty shell has one too.", "Energies are from the Fermi level, and states are counted down to −12 eV. A shell may have gaps between its marks, so its centre is a mean and needn't be a level. Weight in a distant band can pull a mark far out, and the centre too.", "Densities of states are of both spins, and are converged to about 5%, except beside narrow peaks and in dips. Those at the Fermi level are averaged over about 0.1 eV, so beside a steep edge they take in its tail.", "The rest of the states lies in shells that aren't named, such as most elements' outer s, or in no orbital, as between the atoms. Most metals' empty p shells aren't projected on, so their neighbours' counts and shares take in part of that weight."], "values": {"filled_shells": {"Ni 3d": {"electrons_per_atom": 9.0, "centre_eV": -1.42, "lower_mark_eV": -3.6, "upper_mark_eV": -0.4}, "Cu 3d": {"electrons_per_atom": 9.8, "centre_eV": -2.98, "lower_mark_eV": -4.5, "upper_mark_eV": -1.4}}, "states_at_the_fermi_level_per_eV_per_atom": 0.47, "mean_states_per_eV_per_atom_in_ranges_from_the_fermi_level": {"−1.5 to 0 eV": 1.53, "−0.3 to 0 eV": 0.68, "0 to 0.3 eV": 0.38, "0 to 1.5 eV": 0.32}, "shares_at_the_fermi_level_percent": {"Ni 3d": 47, "Cu 3d": 21, "the rest": 32}, "states_at_the_fermi_level_per_eV_per_atom_of_its_element": {"Ni 3d": 0.88, "Cu 3d": 0.13}}, "structure": {"cell": {"a": 5.038, "b": 7.007, "c": 2.521}, "sites": [["Ni", "2a", 0, 0, 0], ["Cu", "2b", 0.5, 0, 0], ["Cu", "4f", 0.25, 0.25, 0.5]], "relaxed_in": "r²SCAN", "starting_structure": "a calculated one from the Alexandria database"}, "ground_state": {"method": "r²SCAN", "program": "our DFT code", "energy_above_hull_meV_per_atom": 24, "magnetic_order": "none"}, "notes_on_the_results": {"notes": ["Within 1.5 eV of the Fermi level the density of states, per eV and atom and averaged over about 0.1 eV, is highest (2.52) at −1.00 eV. Within 1.5 eV of the Fermi level it is lowest (0.26) at the upper end of that range."]}, "run_times": {"this_property": ["Our DFT code, r²SCAN single point with density of states (4 atoms, 1,134 k-points, 6,656-point k-mesh for the density of states): 22 s on 4 vCPUs (AMD EPYC)."]}}